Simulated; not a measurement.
{"title": "Next cycle's ligand exchange, on α-cristobalite SiO₂(101) with 4.9 single silanols per nm²: first YCp₃ binds at O–H and loses Cp as CpH; then H₂O replaces the grafted group's Cp with OH, releasing CpH (twice); and in this step InMe₃ binds at the grafted group's O–H and loses Me as CH₄", "sort": "next cycle's ligand exchange", "process": "Steps of this sort occur in a precursor's half-cycle of atomic layer deposition. These molecules and this surface are one of many combinations that were calculated for comparison, and need not be a working process.", "equation": "Y–O–H* + InMe₃ → Y–O–InMe₂* + CH₄", "notation": "A star marks what is bound to the surface. The atoms before a grafted atom count the surface's hydrogens that its ligands have taken, and it may be bonded to more. Cp is cyclopentadienyl and Me is methyl.", "surface": "α-cristobalite SiO₂(101) with 4.9 single silanols per nm², carrying the product of O–H* + YCp₃ → O–Y(C₅H₅)₂* + CpH, and then of O–Y(C₅H₅)₂* + H₂O → O–Y(C₅H₅)(OH)* + CpH, and then of O–Y(C₅H₅)(OH)* + H₂O → O–Y(OH)₂* + CpH. As first prepared, its Y atom was bonded to three O and one OH of the face's own", "molecules": ["YCp₃, tris(cyclopentadienyl)yttrium", "H₂O, water", "InMe₃, trimethylindium (TMIn)", "CH₄, methane"], "series": [{"series": "on α-cristobalite SiO₂(101) with 4.9 single silanols per nm²: first YCp₃ binds at O–H and loses Cp as CpH; then H₂O replaces the grafted group's Cp with OH, releasing CpH (twice); and in this step MMe₃ binds at the grafted group's O–H and loses Me as CH₄", "what_changes": "the central atom M", "here": "In"}, {"series": "on α-cristobalite SiO₂(101) with 4.9 single silanols per nm², at a grafted M–OH: InMe₃ binds at O–H and loses Me as CH₄", "what_changes": "the hydroxide or amide that is grafted beneath", "here": "Y(OH)₂"}], "method": {"slab": "The slab was cut from the bulk crystal, with two sheets of tetrahedra. Its lowest layers are held at the bulk's places, and their cut bonds are capped with H. Its top was annealed with the learned potential PET-MAD-S 1.6, and r²SCAN+rVV10 then chose among several forms. The cell has r²SCAN+rVV10's own lattice constants. For this record DFT relaxed all but the 40 held atoms of the slab's 116 (YSi₃₂H₁₇O₆₆), in a periodic cell of 12.86 by 12.86 Å at 99° (1.63 nm²) that is 27.5 Å high. Any DFT that went into making the slab beforehand, as for its lattice constants, was done in our DFT code, another plane-wave PAW code.", "dft": "Plane-wave PAW DFT in VASP 6.6.1, with a cutoff of 500 eV, the Γ point alone, Gaussian smearing of 0.01 eV and a dipole correction. Each gas is one molecule in a box, at the same cutoff. The PAW datasets are VASP's C_GW_new, H_GW, In_d, O_GW_new, Si and Y_sv, whose projectors are applied in real space on slabs. Structures were converged on r²SCAN+rVV10's own forces, to 0.03 eV/Å unless a doubt says otherwise, by our optimiser, in which a learned potential only chooses the next point. Each energy is then a single point from a fresh start, with its total moment held at a whole number. Where a closed shell on a slab had orbitals that polarise easily, or a narrow gap, a start with opposed moments was tried too, and a triplet if that won, if the gap was narrow or, in r²SCAN+rVV10, if one atom had filled and empty levels close together. A molecule with a small gap was tried at other total moments. Other methods began from r²SCAN+rVV10's moments, and on a slab kept an open shell's total. The lowest state is given, and that search can miss a lower one. The values in HSE06-D3(BJ), rev-vdW-DF2 and RPBE are such single points on r²SCAN+rVV10's structures, and not those methods' own minima or saddles. RPBE has no dispersion term, so can put a state that dispersion binds, as it does a large adsorbed molecule, far too high. Short launches in RPBE start each run, seed its spins, and print the charges of r²SCAN+rVV10's orbitals, which they then hold still. Their energies and forces, of which VASP can warn, aren't used.", "search": "Paths were searched with the potential PET-MAD (PET-MAD-S 1.6, learned from r²SCAN without spin), with D3(BJ) added. From 2 choices of reacting atoms it relaxed 324 poses with the bonds half made, tried to climb from 35 of them to saddles, and drove the bonds from 20 other starts, and found 55 paths, repeats included. A second learned potential made 180 further searches for saddles and relaxed 200 poses of the adsorbed gas. 9 of the lowest paths were then tried in DFT. The record gives one that runs downhill from the gas if there is one, and otherwise the lowest, preferring those without side reactions. Each saddle has a negative curvature in DFT, and was followed down on both sides. A lower path, or another reaction altogether, may exist. Any barrier between the gas and the path's start wasn't searched for in DFT.", "clusters": "A value “on a cluster” is the slab's in HSE06-D3(BJ), plus the named method's less HSE06-D3(BJ)'s on C3H20InO7Si3Y, which is cut from each structure around the reacting atoms, with H on its 7 cut bonds. A gas is its own cluster. Those runs are PySCF's, all-electron and scalar-relativistic (X2C), with density fitting and no counterpoise correction. The functionals are in x2c-TZVPPall with added diffuse functions, and the VV10 and rVV10 terms are evaluated on densities that were converged without them. Whatever the cluster leaves out, such as most of a molecule's binding by dispersion, stays the hybrid's. As a test of the cut, the change from r²SCAN+rVV10 to HSE06-D3(BJ) in the barrier differs by 0.01 eV between cluster and slab, or 1% of that value. In six other cases, ωB97M-V's values on a cluster lay a mean 0.07 eV (6%) from its values on the whole slab in our DFT code, mostly binding more, and 0.19 eV (25%) for one adsorption.", "zero_point_terms": "They are harmonic, from the vibrations of 16 atoms at and around the reacting bonds, with all the others held. Each is for r²SCAN+rVV10's own states, and needn't suit a method whose value is between others. DFT's are from central differences of 0.03 Å, which soften the turning of an X–H, so that a free H₂'s or HF's reads up to about 200i cm⁻¹. "}, "known_errors": ["This sort of step missed our check against measurements. Against 4 measured apparent activation energies, of silanes with silica's OH and of water with Al–CH₃, with zero-point terms added, r²SCAN+rVV10 was off by 0.27 eV on average (31% of their mean size), and too low in 2. On the same structures the error was 0.26 eV (30%) in HSE06-D3(BJ), 0.28 eV (33%) in rev-vdW-DF2, 0.48 eV (56%) in RPBE. Of 5 differences over 0.3 eV between those cases, r²SCAN+rVV10 had the right sign in 3, and was off by 0.45 eV (55%) on average. One reference was measured in supercritical CO₂, and one is our slope through two measured rates. No barrier of a metal precursor, or on a nitride, was checked. As a rough test of energies, one molecule's ligand exchanges in r²SCAN+rVV10 released this share of a whole cycle's measured heat, which includes the film's condensation: 72% for Al₂O₃. These checks, and any counts of repeated searches, are from calculations in our DFT code, another code. On our DFT code's structures for 81 cases, VASP's barriers and energies differed from that code's by a mean 0.016 eV in r²SCAN+rVV10 (1.4% of their mean size), by 0.009 eV or less in HSE06-D3(BJ) and RPBE (under 1%), and by 0.031 eV in rev-vdW-DF2 (3%). In the 38 quickest of 64 cases that were repeated whole, r²SCAN+rVV10's values differed by a median 0.013 eV (1%). But three of those searches ended with another path or site, and had values up to fourfold, or 1.5 eV, apart.", "In 97 random steps of this kind, searched with one potential, a second search with twice the tries found a path more than 0.1 eV lower, or one with no barrier, in 16, where barriers averaged 0.9 eV. Three slower ones hadn't ended, and neither search can find a mechanism that wasn't among its routes.", "In our DFT code, a finer k-mesh moved barriers and reaction energies by under 0.01 eV on average (under 1%), and by 0.17 eV at most.", "Energies are electronic ones, extrapolated to no smearing, with no zero-point, thermal or entropy terms and no spin–orbit coupling. They hold for this slab and coverage, and the slab's size wasn't varied for this case."], "doubts": ["Some of these results are doubtful; see the notes after them."], "reacting_bonds": {"site_and_mechanism": "at an OH bonded to one Y, with that group's own hydrogen", "bonds_to_form": ["H116–C118", "In117–O114"], "bonds_to_break": ["O114–H116", "In117–C118"]}, "outcome": "One saddle was found on the path.", "values": [{"quantity": "barrier", "definition": "The energy of the saddle less that of the adsorbed complex. The path itself starts 0.19 eV above the latter, and no barrier between those two was calculated.", "eV": {"r²SCAN+rVV10": 1.22, "HSE06-D3(BJ)": 1.26, "rev-vdW-DF2": 1.14, "RPBE": 1.12, "ωB97M-V on a cluster": 1.46}, "agreement": "The slab's 3 methods with dispersion span 0.12 eV, or 10% of r²SCAN+rVV10's value.", "zero_point_term_to_add_eV": {"r²SCAN+rVV10": -0.1}}, {"quantity": "saddle's energy from the gas", "definition": "The energy of the saddle less that of the reactants apart. It's negative where the saddle lies below the gas's level.", "eV": {"r²SCAN+rVV10": -0.11, "HSE06-D3(BJ)": 0.06, "rev-vdW-DF2": 0.06, "RPBE": 1.03, "ωB97M-V on a cluster": 0.15}, "agreement": "The slab's 3 methods with dispersion disagree on the sign, and span 0.17 eV, or 155% of r²SCAN+rVV10's value. RPBE, without dispersion, has the opposite sign to r²SCAN+rVV10. ωB97M-V on a cluster has the opposite sign to r²SCAN+rVV10.", "zero_point_term_to_add_eV": {"r²SCAN+rVV10": -0.04}}, {"quantity": "reverse barrier", "definition": "The energy of the saddle less that of the path's end.", "eV": {"r²SCAN+rVV10": 1.15, "HSE06-D3(BJ)": 1.18, "rev-vdW-DF2": 1.15, "RPBE": 1.32, "ωB97M-V on a cluster": 1.27}, "agreement": "The slab's 3 methods with dispersion span 0.03 eV, or 3% of r²SCAN+rVV10's value.", "zero_point_term_to_add_eV": {"r²SCAN+rVV10": -0.12}}, {"quantity": "adsorption energy", "definition": "The energy of the adsorbed complex less that of the reactants apart. It's negative where the gas binds, before it reacts. Only places near the reacting sites were searched.", "eV": {"r²SCAN+rVV10": -1.33, "HSE06-D3(BJ)": -1.21, "rev-vdW-DF2": -1.08, "RPBE": -0.09, "ωB97M-V on a cluster": -1.31}, "agreement": "The slab's 3 methods with dispersion agree on the sign, and span 0.25 eV, or 19% of r²SCAN+rVV10's value. RPBE, without dispersion, has the same sign as r²SCAN+rVV10.", "zero_point_term_to_add_eV": {"r²SCAN+rVV10": 0.07}}, {"quantity": "reaction energy", "definition": "The energy of the products apart less that of the reactants apart. It's negative where the step releases energy. The surface after was relaxed from this path's end, and may not be in its lowest form.", "eV": {"r²SCAN+rVV10": -1.13, "HSE06-D3(BJ)": -1.0, "rev-vdW-DF2": -1.0, "RPBE": -0.36, "ωB97M-V on a cluster": -1.0}, "agreement": "The slab's 3 methods with dispersion agree on the sign, and span 0.13 eV, or 12% of r²SCAN+rVV10's value. RPBE, without dispersion, has the same sign as r²SCAN+rVV10.", "zero_point_term_to_add_eV": {"r²SCAN+rVV10": 0.06}}, {"quantity": "reaction energy to the lowest product found", "definition": "The same equation's energy, to the lowest product of a separate search over sites and conformers, which a learned potential proposed and DFT relaxed. No path to that product was calculated. This case's series take this value. Its route or site, before it relaxed: at an OH on Y, relaxed from the form that AlMe₃'s search found, with the protons on and beside the graft free to move. In it O104 is bonded to Si81, In117 and Y110; O111 is bonded to H113, H112 and Y110; H112 is bonded to O111; H113 is bonded to O111; O114 is bonded to H116, In117 and Y110; H116 is bonded to O114; In117 is bonded to C126, C118, O104 and O114.", "eV": {"r²SCAN+rVV10": -2.66, "HSE06-D3(BJ)": -2.56, "rev-vdW-DF2": -2.47, "RPBE": -1.92}, "agreement": "The slab's 3 methods with dispersion agree on the sign, and span 0.19 eV, or 7% of r²SCAN+rVV10's value. RPBE, without dispersion, has the same sign as r²SCAN+rVV10."}, {"quantity": "reaction energy before anything leaves", "definition": "The energy of the path's end less that of the reactants apart.", "eV": {"r²SCAN+rVV10": -1.26, "HSE06-D3(BJ)": -1.12, "rev-vdW-DF2": -1.09, "RPBE": -0.29, "ωB97M-V on a cluster": -1.13}, "agreement": "The slab's 3 methods with dispersion agree on the sign, and span 0.17 eV, or 13% of r²SCAN+rVV10's value. RPBE, without dispersion, has the same sign as r²SCAN+rVV10.", "zero_point_term_to_add_eV": {"r²SCAN+rVV10": 0.09}}, {"quantity": "desorption energy of what leaves", "definition": "The energy of the products apart less that of the path's end. It includes the surface's relaxation afterwards, and no barrier to it was searched for.", "eV": {"r²SCAN+rVV10": 0.13, "HSE06-D3(BJ)": 0.12, "rev-vdW-DF2": 0.09, "RPBE": -0.06, "ωB97M-V on a cluster": 0.12}, "agreement": "The slab's 3 methods with dispersion agree on the sign, and span 0.04 eV, or 31% of r²SCAN+rVV10's value. RPBE, without dispersion, has the opposite sign to r²SCAN+rVV10.", "zero_point_term_to_add_eV": {"r²SCAN+rVV10": -0.03}}], "rate_constants": {"about": "log₁₀ of rates in s⁻¹ over one saddle at one site, by harmonic transition-state theory. Each takes its method's energies, and r²SCAN+rVV10's quantum vibrations of the atoms that the zero-point terms cover, with those under 50 cm⁻¹ raised to that. The spread is that of the methods with dispersion. It isn't the whole error, since tunnelling, other paths, anharmonic motion and the other atoms' entropy are left out. None is given where a barrier is too low for the theory, or from a molecule that the method binds by under 3kT. They haven't been checked against measurements, and aren't rates of growth or etching.", "tables": [{"of": "From the gas over the saddle. It's for a free site and an ideal gas at 1 Torr, and holds while adsorbed molecules mostly desorb again. None is given where they would mostly fill the site.", "rates": [{"celsius": 100, "log10_per_second": {"r²SCAN+rVV10": null, "HSE06-D3(BJ)": null, "rev-vdW-DF2": -1.1, "RPBE": -14.1, "ωB97M-V on a cluster": null}}, {"celsius": 200, "log10_per_second": {"r²SCAN+rVV10": 0.9, "HSE06-D3(BJ)": -0.9, "rev-vdW-DF2": -1.0, "RPBE": -11.2, "ωB97M-V on a cluster": -1.9}, "spread_in_decades": 2.8}, {"celsius": 300, "log10_per_second": {"r²SCAN+rVV10": 0.7, "HSE06-D3(BJ)": -0.8, "rev-vdW-DF2": -0.9, "RPBE": -9.4, "ωB97M-V on a cluster": -1.6}, "spread_in_decades": 2.3}, {"celsius": 400, "log10_per_second": {"r²SCAN+rVV10": 0.5, "HSE06-D3(BJ)": -0.8, "rev-vdW-DF2": -0.8, "RPBE": -8.0, "ωB97M-V on a cluster": -1.4}, "spread_in_decades": 1.9}]}, {"of": "From the adsorbed complex over the saddle. The molecule can desorb instead, so this doesn't rank gases by how readily they react.", "rates": [{"celsius": 100, "log10_per_second": {"r²SCAN+rVV10": -2.1, "HSE06-D3(BJ)": -2.7, "rev-vdW-DF2": -1.0, "RPBE": null, "ωB97M-V on a cluster": -5.3}, "spread_in_decades": 4.3}, {"celsius": 200, "log10_per_second": {"r²SCAN+rVV10": 1.1, "HSE06-D3(BJ)": 0.7, "rev-vdW-DF2": 2.0, "RPBE": null, "ωB97M-V on a cluster": -1.4}, "spread_in_decades": 3.4}, {"celsius": 300, "log10_per_second": {"r²SCAN+rVV10": 3.2, "HSE06-D3(BJ)": 2.8, "rev-vdW-DF2": 3.9, "RPBE": null, "ωB97M-V on a cluster": 1.1}, "spread_in_decades": 2.8}, {"celsius": 400, "log10_per_second": {"r²SCAN+rVV10": 4.7, "HSE06-D3(BJ)": 4.3, "rev-vdW-DF2": 5.2, "RPBE": null, "ωB97M-V on a cluster": 2.9}, "spread_in_decades": 2.3}]}, {"of": "Backwards from the path's end over the saddle. The molecule can desorb instead, so this doesn't rank gases by how readily they react.", "rates": [{"celsius": 100, "log10_per_second": {"r²SCAN+rVV10": -2.8, "HSE06-D3(BJ)": null, "rev-vdW-DF2": null, "RPBE": null, "ωB97M-V on a cluster": null}}]}]}, "notes": ["The search met a form of the surface 0.06 eV below the one that it began from, and energies count from the lower. A state that doesn't share that form may be too high by about as much.", "In the search for the lowest product the protons around the graft could move. So its bridging O usually keeps an H, with a neighbouring group having lost one instead, and the graft can gain a further bond to the surface. The equation shows neither.", "HSE06-D3(BJ)'s exact exchange is on VASP's coarser grid (PRECFOCK = Fast). "], "states": {"about": "All of these are r²SCAN+rVV10's, unless a key names another method. An atom's number is its place in the cell, and a bonded neighbour is any atom within about 1.3 times the sum of the covalent radii, which at a saddle can be a mere contact. Energies count from the surface before the step, with any arriving gas far away. An imaginary wavenumber is from DFT's curvature along a direction that the optimiser's model gave, so its size is roughly a lower limit. Stiff vibrations are the harmonic ones above 1300 cm⁻¹, of the atoms around the reacting bonds alone. A slab's gap and edges are those of the whole thin slab at its k-points, surface states and underside included, so they aren't the material's own. Where a molecule has no bound empty level, its LUMO is a state of its box. The dipole is the whole cell's, and is positive where its positive end is on top. Bader's charges are from VASP's smooth valence density, in basins that critic2 found, and in tests lay up to 0.23 e from those of our DFT code (about 6% of Si's, and 10% of H's). ", "in_order": [{"state": "the surface before the step", "is": "a minimum", "lengths_Å": {"O114–H116": 0.95}, "stiff_vibrations_per_cm": [3933], "bonded_neighbours_Å": {"O114": "H116 0.95, Y110 2.03", "H116": "O114 0.95"}, "bader_charges_e": {"O114": -1.4, "H116": 0.65}, "gap_eV": {"r²SCAN+rVV10": 5.22, "HSE06-D3(BJ)": 6.21}, "band_edges_from_the_vacuum_eV": {"r²SCAN+rVV10": {"highest_filled": -6.71, "lowest_empty": -1.5}, "HSE06-D3(BJ)": {"highest_filled": -7.6, "lowest_empty": -1.39}}, "dipole_e_Å": 0.12}, {"state": "the arriving gas", "is": "a molecule of InC₃H₉", "lengths_Å": {"In117–C118": 2.17}, "bonded_neighbours_Å": {"In117": "C118 2.17, C122 2.17, C126 2.17", "C118": "H121 1.09, H120 1.09, H119 1.09, In117 2.17"}, "bader_charges_e": {"In117": 1.19, "C118": -0.32}, "homo_lumo_gap_eV": {"r²SCAN+rVV10": 4.72, "HSE06-D3(BJ)": 5.37}}, {"state": "the adsorbed complex", "is": "a minimum off the path, the lowest that was found with the gas whole, which may lie at another site", "energy_eV": -1.33, "lengths_Å": {"In117–C118": 2.2, "In117–O114": 2.24, "In117–Y110": 3.47}, "bonded_neighbours_Å": {"Y110": "O98 2.14, O114 2.16, O105 2.18, O111 2.45, O104 2.51, O78 2.66, C126 2.85", "O114": "H116 0.96, Y110 2.16, In117 2.24", "In117": "C122 2.16, C118 2.20, C126 2.24, O114 2.24", "C118": "H119 1.09, H120 1.10, H121 1.10, In117 2.20"}, "bader_charges_e": {"Y110": 2.29, "O114": -1.37, "In117": 1.31, "C118": -0.39, "sum over the atoms from the gas": -0.02}, "gap_eV": {"r²SCAN+rVV10": 4.54, "HSE06-D3(BJ)": 5.22}, "dipole_e_Å": 0.07, "other_bonds_since_the_reactants": "Y110–C126 formed"}, {"state": "the path's start", "is": "a minimum", "energy_eV": -1.15, "lengths_Å": {"H116–C118": 2.84, "In117–O114": 2.35, "O114–H116": 0.96, "In117–C118": 2.18}}, {"state": "the saddle", "is": "a saddle", "energy_eV": -0.11, "lengths_Å": {"H116–C118": 1.42, "In117–O114": 2.22, "O114–H116": 1.23, "In117–C118": 2.47}, "angles_deg": {"O114–H116–C118": 168, "In117–C118–H116": 57, "H116–O114–In117": 67, "C118–In117–O114": 68}, "imaginary_wavenumber_per_cm": 1310, "bonded_neighbours_Å": {"O114": "H116 1.23, Y110 2.04, In117 2.22", "H116": "O114 1.23, In117 2.07", "In117": "H116 2.07, C126 2.16, C122 2.18, C118 2.47, O114 2.22", "C118": "H121 1.09, H120 1.10, H119 1.10, In117 2.47"}, "bader_charges_e": {"O114": -1.32, "H116": 0.45, "In117": 1.42, "C118": -0.34}, "gap_eV": {"r²SCAN+rVV10": 3.68, "HSE06-D3(BJ)": 4.42}, "dipole_e_Å": -0.18}, {"state": "the path's end", "is": "a minimum", "energy_eV": -1.26, "lengths_Å": {"H116–C118": 1.09, "In117–O114": 2.06, "O114–H116": 2.6, "In117–C118": 3.3}, "bonded_neighbours_Å": {"O114": "Y110 2.00, In117 2.06", "H116": "C118 1.09", "In117": "O114 2.06, O105 2.46, C126 2.15, C122 2.18", "C118": "H120 1.09, H121 1.09, H119 1.09, H116 1.09"}, "bader_charges_e": {"O114": -1.3, "H116": 0.03, "In117": 1.42, "C118": -0.06}, "gap_eV": {"r²SCAN+rVV10": 4.11, "HSE06-D3(BJ)": 4.87}, "dipole_e_Å": -0.07, "other_bonds_since_the_reactants": "O105–In117 formed"}, {"state": "the surface after the step", "is": "a minimum", "lengths_Å": {"In117–O114": 2.06}, "bonded_neighbours_Å": {"O114": "Y110 2.00, In117 2.06", "In117": "O114 2.06, O105 2.45, C126 2.15, C122 2.18"}, "bader_charges_e": {"O114": -1.3, "In117": 1.41}, "gap_eV": {"r²SCAN+rVV10": 4.1, "HSE06-D3(BJ)": 4.86}, "band_edges_from_the_vacuum_eV": {"r²SCAN+rVV10": {"highest_filled": -5.85, "lowest_empty": -1.74}, "HSE06-D3(BJ)": {"highest_filled": -6.47, "lowest_empty": -1.61}}, "dipole_e_Å": -0.12, "other_bonds_since_the_reactants": "O105–In117 formed"}, {"state": "the leaving gas", "is": "a molecule of CH₄", "lengths_Å": {"H116–C118": 1.09}, "bonded_neighbours_Å": {"H116": "C118 1.09", "C118": "H119 1.09, H120 1.09, H116 1.09, H121 1.09"}, "bader_charges_e": {"H116": 0.0, "C118": 0.0}, "homo_lumo_gap_eV": {"r²SCAN+rVV10": 9.68, "HSE06-D3(BJ)": 10.15}}]}, "structures": {"about": "Positions in Å of the reacting groups and the atoms that hold them, with the vacuum along +z. The slab is periodic in its plane, so two bonded atoms may be printed a cell apart. The minima and saddles are r²SCAN+rVV10's.", "the path's start": "O105 1.37 14.61 14.06; Y110 2.22 12.88 14.84; O114 2.81 13.65 16.73; H116 2.99 13.39 17.64; In117 2.69 15.98 17.00; C118 3.14 15.81 19.13; H119 3.38 16.78 19.56; H120 4.00 15.15 19.30; H121 2.28 15.40 19.68; C122 4.35 16.54 15.66; H123 4.48 15.78 14.87; H124 5.28 16.62 16.24; H125 4.10 17.49 15.19; C126 0.69 16.63 16.37; H127 0.75 17.10 15.39; H128 0.01 15.78 16.31; H129 0.28 17.35 17.09", "the saddle": "O105 1.46 14.72 14.16; Y110 2.20 12.85 14.88; O114 2.71 13.74 16.64; H116 2.77 14.38 17.70; In117 2.37 15.92 16.37; C118 2.74 15.35 18.74; H119 3.03 16.40 18.83; H120 3.51 14.81 19.31; H121 1.79 15.23 19.27; C122 4.27 16.63 15.57; H123 4.57 15.92 14.79; H124 5.02 16.64 16.36; H125 4.14 17.62 15.14; C126 0.40 16.81 16.30; H127 0.39 17.47 15.42; H128 -0.34 16.02 16.18; H129 0.18 17.40 17.19", "the path's end": "O105 1.48 14.79 14.23; Y110 2.26 12.84 14.85; O114 2.89 13.71 16.54; H116 3.61 14.78 18.79; In117 2.43 15.70 16.31; C118 3.57 15.69 19.41; H119 4.02 16.53 18.87; H120 4.14 15.52 20.33; H121 2.54 15.92 19.66; C122 4.24 16.67 15.56; H123 4.60 16.01 14.77; H124 4.98 16.74 16.36; H125 4.02 17.66 15.16; C126 0.55 16.39 17.08; H127 0.06 17.00 16.31; H128 -0.08 15.52 17.30; H129 0.66 16.99 17.98"}, "notes_on_the_results": {"doubts": ["On the prepared surface one OH had gained or lost an atom, which the equations don't show."]}, "run_times": ["search for the lowest product with the learned potential PET-MAD and D3(BJ), 4 runs (127 to 143 atoms): 456 to 971 s each on 16 vCPUs (AMD EPYC).", "first guesses at the step's saddles with the learned potential PET-MAD and D3(BJ), 4 runs (127 to 143 atoms): 355 to 660 s each on 16 vCPUs (AMD EPYC, Intel Xeon).", "relaxations with a learned potential, and not DFT, 5 runs (116 to 132 atoms): 39 to 54 s each on one shared H100.", "checks of the proposed structures with the learned potential PET-MAD and D3(BJ), 5 runs (127 to 143 atoms): 46 to 530 s each on 8 vCPUs (AMD EPYC, Intel Xeon).", "search for the step's paths with the learned potential PET-MAD and D3(BJ) (129 atoms): 4,341 s on 16 vCPUs (AMD EPYC).", "searches for saddles and their ends with a learned potential, and not DFT, 3 runs (129 atoms): 43 to 152 s each on one shared H100.", "relaxations with the learned potential PET-MAD and D3(BJ), 2 runs (124 atoms): 54 to 170 s each on 16 vCPUs (Intel Xeon).", "single points of a molecule or a capped cluster in HSE06-D3(BJ), ωB97M-V, r²SCAN+rVV10, in a triple-zeta basis, in PySCF, 5 runs (22 to 35 atoms): 223 to 838 s each on 16 vCPUs (AMD EPYC, Intel Xeon).", "single points of a molecule or a capped cluster in HSE06-D3(BJ), ωB97M-V, r²SCAN+rVV10, in a triple-zeta basis, in PySCF, 2 runs (5 to 13 atoms): 11 to 73 s each on 8 vCPUs (AMD EPYC)."]}